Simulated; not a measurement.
{"formula": "Y2NiCuC", "space_group": "P4/mmm", "property": "relaxed structure and formation energy", "method": {"name": "r²SCAN", "program": "dft", "known_error": "On alloys and other crystals with few anions or none in our tests, it missed measured formation enthalpies by 0.05 eV per atom and volumes by 1.5% on average. Its competing phases and elements may have used any of our builds. Put on one zero, their energies agreed within 0.13 meV per atom in nine of ten, but about one magnetic run in fifty ended in another state."}, "notes": ["A learned potential took the relaxation's first steps, and DFT finished it. No distortion of lower symmetry was looked for, except any that an order of spins or orbitals brings, so the crystal may be unstable against one.", "The hull is built from a list of measured and predicted phases of these elements, in the same method. Most of those were relaxed by a learned potential and then loosely by DFT, which in a few left the potential's cell as it was.", "In our tests the cohesive energies of 22 transition metals missed by 0.4 eV per atom on average, and a compound carries its elements' errors in proportion.", "The states at the Fermi level are averaged over about 0.1 eV.", "Our list of phases has no other structure of this formula, so none was compared."], "values": {"formation_energy_eV_per_atom": -0.33, "energy_above_hull_meV_per_atom": 57, "cohesive_energy_eV_per_atom": 5.21, "band_gap_eV": 0.0, "states_at_fermi_level_per_eV_per_atom": 0.59, "unenhanced_sommerfeld_coefficient_mJ_per_K2_per_mol_of_atoms": 1.4, "density_g_per_cm3": 5.87, "volume_Å3_per_atom": 17.65, "magnetic_order": "none", "list_of_orders": [{"order": "parallel spins", "energy_meV_per_magnetic_atom": -1.9}, {"order": "no moments", "energy_meV_per_magnetic_atom": 0}], "dimensions_of_bonding": 3, "is_polar": false, "nearest_neighbours_Å": {"Ni–C": 1.81, "Y–C": 2.47, "Y–Cu": 3.06}, "neighbours": {"Y": "2 C at 2.47 Å (180° apart), 4 Ni at 3.06 Å, 4 Cu at 3.06 Å and 6 Y (4 at 3.50 and 2 at 3.61 Å)", "Ni": "2 C at 1.81 Å (180° apart) and 8 Y at 3.06 Å", "Cu": "8 Y at 3.06 Å", "C": "2 Ni at 1.81 Å (180° apart) and 4 Y at 2.47 Å [CNi₂Y₄ octahedron]"}, "shortest_distances_of_other_pairs_Å": {"Ni–Cu": 3.5, "Ni–Ni": 3.61, "Cu–Cu": 3.61}, "lowest_mixture_of_other_formulas": [{"formula": "YNiC", "space_group": "P4_2/mmc", "share_of_atoms": 0.45, "formation_energy_eV_per_atom": -0.474, "structure_is_by_analogy": true}, {"formula": "YCu2", "space_group": "Imma", "share_of_atoms": 0.3, "formation_energy_eV_per_atom": -0.244, "structure_is_from": "the Materials Project"}, {"formula": "Y2C", "space_group": "R-3m", "share_of_atoms": 0.15, "formation_energy_eV_per_atom": -0.418, "structure_is_from": "the Materials Project"}, {"formula": "YNi", "space_group": "Pnma", "share_of_atoms": 0.1, "formation_energy_eV_per_atom": -0.374, "structure_is_from": "the Materials Project"}], "energy_above_that_mixture_meV_per_atom": 57}, "structure": {"cell": {"a": 4.943, "c": 3.612}, "sites": [["Y", "2e", 0, 0.5, 0.5], ["Ni", "1a", 0, 0, 0], ["Cu", "1c", 0.5, 0.5, 0], ["C", "1b", 0, 0, 0.5]], "relaxed_in": "r²SCAN", "before_relaxation": {"source": "a calculated one from the Alexandria database", "space_group": "P4/mmm", "cell": {"a": 4.948, "c": 3.648}, "sites": [["Y", "2e", 0, 0.5, 0.5], ["Ni", "1a", 0, 0, 0], ["Cu", "1c", 0.5, 0.5, 0], ["C", "1b", 0, 0, 0.5]]}}, "notes_on_the_results": {"notes": ["The formation energy is relative to hcp Y (ferromagnetic in r²SCAN, unlike the real metal; the moments lower that metal by about 40 meV per Y atom), ferromagnetic fcc Ni, fcc Cu and graphite.", "This is the lowest state found from seven collinear starts. The list's distances and energies, per Ni, are from rougher runs with fewer k-points, on the structure relaxed from parallel spins. With the two compared states relaxed and with the full k-points, the lowest of them loses its moments."]}, "run_times": {"relaxation_and_ground_state": ["The learned potential PET-OMat, first guess at the structure, which DFT may not use (5 atoms): 9 s on 4 vCPUs (AMD EPYC).", "r²SCAN single point, 16 runs: from 5 s (5 atoms, 350 k-points, light settings) to 23 s (5 atoms, 980 k-points, spin-polarised) on 4 vCPUs (AMD EPYC), summing to 3.6 min.", "r²SCAN relaxation, 2 runs (5 atoms, 432 k-points, spin-polarised, 5 steps): 20 to 21 s each on 4 vCPUs (AMD EPYC).", "r²SCAN single point with band energies (5 atoms, 504 k-points, bands at 239 k-points): 10 s on 4 vCPUs (AMD EPYC).", "Together these used 18 vCPU-minutes."]}}